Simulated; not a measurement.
{"formula": "AgZnGaTe3", "space_group": "Cm", "property": "Pockels effect", "method": {"name": "r²SCAN perturbation theory for χ⁽²⁾, the Raman tensors and the Born charges, and r²SCAN+rVV10 finite displacements for the vibrations at Γ, in a clamped cell at 0 K and at low optical frequency", "program": "The DFT code, with our own scripts for combining those by Veithen, Gonze and Ghosez's formula", "known_error": "The error of these figures isn't known, since our tests against measurement counted no such run."}, "notes": ["The values leave out spin–orbit coupling.", "The remaining notes are on the crystal's structure and ground state.", "r²SCAN+rVV10 puts Cu's and Ag's filled d levels too high, so such a compound's gap is typically 0.6 to 1.1 eV too narrow, and can close.", "With spin–orbit coupling a gap in r²SCAN+rVV10 is usually too narrow, so it needn't be nearer the real one than the gap without."], "caution": "Some of these results are doubtful; see the notes after them.", "structure": {"cell": {"a": 14.475, "b": 4.325, "c": 6.264, "beta": 115.54}, "sites": [["Ag", "2a", 0, 0, 0], ["Zn", "2a", 0.3327, 0, 0.3272], ["Ga", "2a", 0.6645, 0, 0.6748], ["Te", "2a", 0.1719, 0, 0.4286], ["Te", "2a", 0.4971, 0, 0.7254], ["Te", "2a", 0.8269, 0, 0.0819]], "relaxed_in": "r²SCAN+rVV10", "starting_structure": "a calculated one, made by putting other elements into a structure from the Materials Project or the Crystallography Open Database and relaxing it with the learned potential PET-OMat"}, "values": {"largest_r_pm_per_V": null, "largest_n3r_pm_per_V": null, "largest_n3r_over_the_permittivity_along_the_field_pm_per_V": null}, "ground_state": {"method": "r²SCAN+rVV10", "program": "dft", "energy_above_hull_meV_per_atom": 17, "magnetic_order": "none"}, "notes_on_the_results": {"notes": ["This run failed a check, so its figures are only in these notes, as calculated, and aren't given as values. In r²SCAN+rVV10 the least direct gap is only 0.51 eV, under our limit of 0.7 eV, below which a response of third order depends strongly on the gap, and may not be converged.", "The electrons' response keeps r²SCAN's own gap, which is about 0.5 eV on its k-mesh, though a mesh can miss the band edges. The cell is clamped, as above its acoustic resonances, so the part that a piezoelectric strain adds is left out.", "r in pm/V, with its electrons' and its ions' parts in brackets, and x along a, y along b and z normal to both: r₁₁ = +7.93 (+7.69, +0.24), r₂₃ = +5.89 (+4.68, +1.20), r₃₁ = −5.17 (−4.78, −0.38), r₅₃ = −5.04 (−4.82, −0.22), r₄₂ = +4.68 (+4.70, −0.02), r₃₃ = −3.75 (−4.22, +0.47), and the other independent entries are smaller.", "The largest coefficient for any polarisation of the light and direction of the field is 8.76 pm/V, for light polarised at θ = 27° from z and φ = 0° from x, and a field at θ = 31° from z and φ = 0° from x. The clamped permittivity along that field is 11.3.", "Of that coefficient, taken as positive, the electrons give +8.86 pm/V and the ions −0.10. The ions' largest parts come from the vibrations at 189 cm⁻¹ (−0.46 pm/V, with its kinetic energy 65% on Zn and 32% on Te), 207 cm⁻¹ (−0.41 pm/V, with 68% on Ga and 31% on Te) and 124 cm⁻¹ (+0.35 pm/V, with 41% on Te, 38% on Ag and 14% on Zn).", "The electrons' refractive index n at low frequency is 3.056 for light polarised at θ = 52° from z and φ = 0° from x; 3.085 at θ = 38° from z and φ = 180° from x; 3.085 along b (x lies along a, and z is normal to a and b). A field E changes the refractive index n by −n³rE/2.", "The product n³r reaches 251 pm/V, for about the same light and field as r.", "The ratio of n³r to the clamped permittivity along the field reaches 22.2 pm/V, for about the same light and field as r."]}, "run_times": {"this_property": ["r²SCAN DFPT Raman tensors and χ⁽²⁾ with their ground state (6 atoms, 48 k-points, 384-point k-mesh for the density and further k-points of its own for the field's response): 17 min on 16 vCPUs (AMD EPYC).", "r²SCAN+rVV10 finite-difference Γ-point phonons with their ground state (6 atoms, 192 k-points): 92 s on 16 vCPUs (AMD EPYC).", "r²SCAN DFPT permittivity and Born charges with their ground state (6 atoms, 192 k-points, further k-points of its own for the field's response): 87 s on 16 vCPUs (Intel Xeon).", "Together these used 5.3 vCPU-hours."]}}